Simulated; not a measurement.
{"formula": "SrIn3", "space_group": "P6_3/mmc", "property": "core-level shift in X-ray photoemission", "of": {"line": "Sr 3d", "reference": "strontium, in space group 225"}, "method": {"name": "r²SCAN without spin–orbit coupling, with a core electron lifted to the Fermi level on one atom in a supercell of 48 atoms, and the valence electrons relaxed (ΔSCF). Our own script subtracts the reference crystal's result", "program": "VASP 6.6.1", "known_error": "In our tests on 43 lines of metals it missed the measured shifts by 0.3 eV on average, and Pd's and Pt's in intermetallics were about 0.6 too high."}, "notes": ["A positive shift is a higher binding energy than the reference's. The initial-state part is from the level's depth in the ground state, and the screening part is positive where the hole is screened less well than in the reference. Satellites, vibrations and surfaces are left out.", "The level's depth is from the crystal's own cell, and the screening part from two runs of the supercell with the same settings, with the hole and without. There the hole's atom is a species of its own, and the others may have softer PAW files.", "The reference was calculated at its measured structure.", "The remaining notes are on the crystal's structure and ground state.", "A real form can lie above another if it is made at high pressure or temperature. DFT can also misrank two forms, as r²SCAN puts rutile above anatase, and hcp Co above bcc."], "values": {"binding_energy_from_the_fermi_level_eV": 133.22, "binding_energy_shift_eV": -0.98, "initial_state_part_eV": -1.03, "screening_part_eV": 0.06, "counted_from": "the Fermi level", "reference_counted_from": "the Fermi level"}, "structure": {"cell": {"a": 7.264, "c": 5.065}, "sites": [["Sr", "2c", "1/3", "2/3", 0.25], ["In", "6h", 0.8518, 0.7036, 0.25]], "relaxed_in": "r²SCAN", "starting_structure": "a calculated one from the Materials Project"}, "ground_state": {"method": "r²SCAN", "program": "our DFT code", "energy_above_hull_meV_per_atom": 57, "magnetic_order": "none"}, "notes_on_the_results": {"notes": ["The remaining notes are on the crystal's structure and ground state.", "Another structure of this formula, one from Alexandria in space group Cmcm, lies 19 meV per atom below the crystal."]}, "run_times": {"this_property": ["VASP, r²SCAN ground state with its core levels, 2 runs: 19 s (1 atom, 16×16×16 k-mesh) and 89 s (8 atoms, 490 k-points) on 16 vCPUs (AMD EPYC).", "VASP, r²SCAN ΔSCF core-level binding energy from a ground state and a core-hole run, 2 runs: 8.4 min (48 atoms, 3×3×3 k-mesh) and 13 min (27 atoms, 16 k-points) on 16 vCPUs (Intel Xeon).", "Together these used 6.1 vCPU-hours.", "Its runs, timed or not, include those on its reference."]}}